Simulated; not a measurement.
{"formula": "Sc11Pd4Ga9", "space_group": "Cmmm", "property": "magnetic ground state among collinear orders", "method": {"name": "r²SCAN", "program": "dft", "known_error": "On metals with no moment on V to Ni or in an f shell in our tests, it told rightly whether a magnet has a net moment or is an antiferromagnet in 4 of 7, gave moments to 7 of 18 that have no magnetic order, and made weak magnets' moments several times too large. Its competing phases and elements may have used any of our builds. Put on one zero, their energies agreed within 0.13 meV per atom in nine of ten, but about one magnetic run in fifty ended in another state."}, "notes": ["The moments are spins alone, and a site's is that within a sphere whose radius is about 0.4 of its atom's shortest bond.", "A label such as Sc3 counts that element's sites, in the structure's order.", "The polarisation is averaged over about 0.1 eV."], "caution": "Some of these results are doubtful; see the notes after them.", "structure": {"cell": {"a": 13.295, "b": 20.041, "c": 3.313}, "sites": [["Sc", "2a", 0, 0, 0], ["Sc", "4g", 0.2974, 0, 0], ["Sc", "4i", 0, 0.1613, 0], ["Sc", "4i", 0, 0.367, 0], ["Sc", "8p", 0.2347, 0.1744, 0], ["Pd", "8q", 0.1549, 0.3984, 0.5], ["Ga", "2c", 0.5, 0, 0.5], ["Ga", "8q", 0.1042, 0.2631, 0.5], ["Ga", "8q", 0.1412, 0.072, 0.5]], "relaxed_in": "r²SCAN", "starting_structure": "a calculated one from the Alexandria database"}, "values": {"magnetic_order": "ferromagnetic", "kind_of_order_is_decided_in_this_method": false, "net_moment_μB_per_formula_unit": 0.36, "magnetisation_T": 0.009, "site_moments_μB": {"Sc3": 0.12}, "spin_polarisation_at_fermi_level_percent": 2, "list_of_orders": [{"order": "parallel spins", "energy_meV_per_magnetic_atom": 0}, {"order": "no moments", "energy_meV_per_magnetic_atom": 0.3}]}, "ground_state": {"method": "r²SCAN", "program": "dft", "energy_above_hull_meV_per_atom": 7}, "notes_on_the_results": {"notes": ["By their coarse meshes of k-points, the list's energies can be several meV off.", "The magnetic order is undecided, since the lowest states are too close to rank with confidence. One of them has no moments, and the values are for another. DFT often gives a metal weak moments that the real one lacks, so this one's may not be real.", "No state is clearly lower than this one, of those found from seven collinear starts. The list's distances and energies, per magnetic atom, are from rougher runs with fewer k-points, on the structure relaxed from parallel spins. With the full k-points, and relaxed only where that promised a gain, the best other state lies 1.0 meV per magnetic atom higher. One rougher run, whose opposed spins are slight within the atomic spheres, ended 1.5 meV per magnetic atom above parallel spins, and isn't counted among the other states. The atoms that count as magnetic here are 2/11 of the Sc."]}}